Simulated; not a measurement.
{"formula": "Au6InSn", "space_group": "P4/mmm", "property": "electric field gradients and quadrupole couplings", "method": {"name": "r²SCAN", "program": "dft", "known_error": "These runs use's own PAW data, which differ from the ground state's."}, "notes": ["The gradients are for atoms at rest. Vzz is the tensor's principal value of largest size. A coupling is the size of eQVzz/h, for the isotope's tabulated quadrupole moment Q (Stone, IAEA, INDC(NDS)-0833, 2021). A site's number counts its element's sites in the structure's order.", "Spin–orbit coupling is left out, which can move the gradients at and beside Au, In and Sn. In our tests it moved some heavy elements' by next to nothing, and Bi's in Bi₂Se₃ by over half."], "caution": "Some of these results are doubtful; see the notes after them.", "structure": {"cell": {"a": 4.198, "c": 8.488}, "sites": [["Au", "1a", 0, 0, 0], ["Au", "1b", 0, 0, 0.5], ["Au", "4i", 0, 0.5, 0.2457], ["In", "1c", 0.5, 0.5, 0], ["Sn", "1d", 0.5, 0.5, 0.5]], "relaxed_in": "r²SCAN", "starting_structure": "a calculated one from the Alexandria database"}, "values": {"sites": {"Au1": {"Vzz_1e21_V_per_m2": -8.5, "asymmetry": 0.0, "Vzz_axis": "along c", "isotope": "197Au", "quadrupole_coupling_size_MHz": 112, "highest_NQR_line_MHz": 56.2}, "Au2": {"Vzz_1e21_V_per_m2": -6.63, "asymmetry": 0.0, "Vzz_axis": "along c", "isotope": "197Au", "quadrupole_coupling_size_MHz": 87.7, "highest_NQR_line_MHz": 43.8}, "Au3": {"Vzz_1e21_V_per_m2": -7.75, "asymmetry": 0.0, "Vzz_axis": "at right angles to c", "isotope": "197Au", "quadrupole_coupling_size_MHz": 102, "highest_NQR_line_MHz": 51.2}, "In": {"Vzz_1e21_V_per_m2": -0.58, "asymmetry": 0.0, "isotope": "115In", "quadrupole_coupling_size_MHz": 10.8, "highest_NQR_line_MHz": 1.81}, "Sn": {"Vzz_1e21_V_per_m2": 1.86, "asymmetry": 0.0}}}, "ground_state": {"method": "r²SCAN", "program": "dft", "energy_above_hull_meV_per_atom": 69, "magnetic_order": "none"}, "notes_on_the_results": {"notes": ["By Löwdin's projections in the DFT code, Au1's d orbitals hold 9.73 electrons, and dxy + dx²−y² − (dxz + dyz)/2 − dz² is −0.04, with z along the axis of Vzz; Au2's d orbitals hold 9.73 electrons, and dxy + dx²−y² − (dxz + dyz)/2 − dz² is −0.04, with z along the axis of Vzz; Au3's d orbitals hold 9.73 electrons, and dxy + dx²−y² − (dxz + dyz)/2 − dz² is −0.04, with z along the axis of Vzz. These counts move charge from anions to cations, so they compare only between sites with like neighbours, and to about 0.03 electron. A positive imbalance makes Vzz more positive, but uneven p orbitals, which aren't counted, often outweigh it.", "The gradient at Au1, Au2 and Au3 is less sure than the known error says. Those of linear gold(I) were 11 to 38% too small, and those of square-planar gold(III) up to 1.9 mm/s off, most of all where the measured one is near zero.", "At In and Sn, a coarser mesh of k-points may change the gradient by up to a quarter, or by 0.04 × 10²¹ V/m² where it is small.", "The remaining notes are on the crystal's structure and ground state.", "Another structure of this formula, one from Alexandria in space group I4/mmm, lies 31 meV per atom below the crystal."]}, "run_times": {"this_property": ["r²SCAN single point with electric field gradients (8 atoms, 2,700 k-points): 1.9 min on 4 vCPUs (Intel Xeon).", "r²SCAN single point with electric field gradients on a coarser k-mesh as a check (8 atoms, 1,210 k-points): 44 s on 4 vCPUs (Intel Xeon).", "r²SCAN single point (8 atoms, 576 k-points): 60 s on 4 vCPUs (Intel Xeon).", "Together these used 14 vCPU-minutes."]}}